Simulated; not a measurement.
{"formula": "Ba4Pd3Cu", "space_group": "Pmm2", "property": "relaxed structure and formation energy", "method": {"name": "r²SCAN", "program": "dft", "known_error": "On alloys and other crystals with few anions or none in our tests, it missed measured formation enthalpies by 0.05 eV per atom and volumes by 1.5% on average. Its competing phases and elements may have used one too. Put on one zero, their energies agreed within 0.13 meV per atom in nine of ten, but about one magnetic run in fifty ended in another state."}, "notes": ["A learned potential took the relaxation's first steps, and DFT finished it. No distortion of lower symmetry was looked for, except any that an order of spins or orbitals brings, so the crystal may be unstable against one.", "The hull is built from a list of measured and predicted phases of these elements, in the same method. Most of those were relaxed by a learned potential and then loosely by DFT, which in a few left the potential's cell as it was.", "In our tests the cohesive energies of 22 transition metals missed by 0.4 eV per atom on average, and a compound carries its elements' errors in proportion.", "The states at the Fermi level are averaged over about 0.1 eV.", "A label such as Ba1 counts that element's sites, in the structure's order.", "The formation energy is relative to bcc Ba, fcc Pd (ferromagnetic in r²SCAN, unlike the real metal; the moments lower it by about 10 meV per atom) and fcc Cu.", "Our list of phases has no other structure of this formula, so none was compared."], "values": {"formation_energy_eV_per_atom": -0.445, "energy_above_hull_meV_per_atom": 19, "cohesive_energy_eV_per_atom": 3.49, "band_gap_eV": 0.0, "states_at_fermi_level_per_eV_per_atom": 0.44, "unenhanced_sommerfeld_coefficient_mJ_per_K2_per_mol_of_atoms": 1.05, "density_g_per_cm3": 6.21, "volume_Å3_per_atom": 31.13, "magnetic_order": "none", "dimensions_of_bonding": 3, "is_polar": true, "nearest_neighbours_Å": {"Pd–Cu": 2.65, "Pd–Pd": 2.92, "Ba–Pd": 3.2, "Ba–Cu": 3.23}, "neighbours": {"Ba1": "3 Pd (2 at 3.20 and 1 at 3.45 Å), 4 Cu at 3.39 Å and 6 Ba (2 at 4.10 and 4 at 4.24 Å)", "Ba2": "2 Cu at 3.23 Å, 5 Pd (1 at 3.39 and 4 at 3.40 Å) and 6 Ba (2 at 4.10 and 4 at 4.18 Å)", "Ba3": "7 Pd (4 at 3.31, 2 at 3.34 and 1 at 3.73 Å) and 6 Ba (2 at 3.95 and 4 at 4.18 Å)", "Ba4": "6 Pd (4 at 3.30 and 2 at 3.31 Å), 1 Cu at 3.79 Å and 6 Ba (2 at 3.95 and 4 at 4.24 Å)", "Pd1 and Pd2": "2 Pd at 2.92 Å (106° apart) and 7 Ba at 3.30 to 3.45 Å", "Pd3": "2 Cu at 2.65 Å (123° apart) and 7 Ba (2 at 3.20, 4 at 3.40 and 1 at 3.73 Å)", "Cu": "2 Pd at 2.65 Å (123° apart) and 7 Ba (2 at 3.23, 4 at 3.39 and 1 at 3.79 Å)"}, "lowest_mixture_of_other_formulas": [{"formula": "BaPd", "space_group": "P6_3/mmc", "share_of_atoms": 0.5, "formation_energy_eV_per_atom": -0.589, "structure_is_from": "the Materials Project"}, {"formula": "Ba2Pd", "space_group": "R3m", "share_of_atoms": 0.375, "formation_energy_eV_per_atom": -0.452, "structure_is_from": "OQMD"}, {"formula": "Cu", "share_of_atoms": 0.125}], "energy_above_that_mixture_meV_per_atom": 19}, "structure": {"cell": {"a": 4.46, "b": 4.671, "c": 11.955}, "sites": [["Ba", "1a", 0, 0, 0], ["Ba", "1b", 0, 0.5, 0.2818], ["Ba", "1c", 0.5, 0, 0.5039], ["Ba", "1d", 0.5, 0.5, 0.77], ["Pd", "1a", 0, 0, 0.7117], ["Pd", "1b", 0, 0.5, 0.565], ["Pd", "1c", 0.5, 0, 0.1921], ["Cu", "1d", 0.5, 0.5, 0.0868]], "relaxed_in": "r²SCAN", "before_relaxation": {"source": "a calculated one from the Alexandria database", "space_group": "Pmm2", "cell": {"a": 4.519, "b": 4.708, "c": 12.071}, "sites": [["Ba", "1a", 0, 0, 0], ["Ba", "1b", 0, 0.5, 0.2813], ["Ba", "1c", 0.5, 0, 0.5025], ["Ba", "1d", 0.5, 0.5, 0.7715], ["Pd", "1a", 0, 0, 0.7108], ["Pd", "1b", 0, 0.5, 0.5659], ["Pd", "1c", 0.5, 0, 0.1942], ["Cu", "1d", 0.5, 0.5, 0.0854]]}}, "notes_on_the_results": {"notes": ["The relaxed crystal is itself among the listed phases, one from Alexandria.", "No lower state came from starting with parallel spins."]}, "run_times": {"relaxation_and_ground_state": ["The learned potential PET-MAD, first guess at the structure, which DFT may not use (8 atoms): 12 s on 4 vCPUs (Intel Xeon).", "r²SCAN single point, 5 runs (8 atoms): from 20 s (128 k-points, light settings) to 43 s (336 k-points) on 4 vCPUs (AMD EPYC), summing to 2.6 min.", "r²SCAN relaxation (8 atoms, 168 k-points, 5 steps): 19 s on 16 vCPUs (AMD EPYC).", "r²SCAN single point with band energies (8 atoms, 196 k-points, bands at 158 k-points): 18 s on 16 vCPUs (AMD EPYC).", "Together these used 21 vCPU-minutes."]}}